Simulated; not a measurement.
{"material": "amorphous SiO₂/largely crystalline HfO₂ with an oxide layer of 75% Al and 25% Ca", "family": "dipole layers between amorphous silica and largely crystalline hafnia", "design": {"dopant": "Ca", "codopant": "Al", "share": 75}, "added_cations_1e14_per_cm2": {"Al": 5.44, "Ca": 1.81}, "method": "Learned potentials made this structure. NEP89 quenched the two films, and PET-MAD relaxed them, and then, with every mass set to 25 u, melted the middle of the stack at 5000 K, held it at 3200 K for 4.5 ps, cooled it to 1400 K in 9 ps and then to 100 K, and relaxed it. r²SCAN at 500 eV (PAW, Γ point, dipole correction) then relaxed it for up to 12 steps, towards 0.12 eV/Å. Atoms tagged 0 stayed where the potentials put them, and those tagged 2 moved as one body. The undoped stacks' and crystalline oxides' values were calculated beforehand in the DFT code, with the same PAW files. A threshold shift is the vacuum step of a blank, which is the same stack with a layer of HfO₂, less this stack's.", "check_against_measurements": "This method missed its check: for six elements, differences between mean shifts were 0.32 V off, where 0.25 was allowed and predicting no change gives 0.44. That supports a large change's direction, and not its size. The other quantities are unchecked. Measured with Al alone, in other stacks: +40 mV for each 10¹⁴/cm² (Suarez-Segovia et al., IEEE Electron Device Letters), and +0.12 V for 0.56 nm of its oxide (Zheng et al., IEEE Transactions on Electron Devices, 2022). No measured shift was compared for Ca.", "limits": "There is no silicon channel, gate metal or fixed charge, and the layer was put at the interface by hand. The potentials have no explicit long-range electrostatics. PET-MAD's energies favour large dipoles more than r²SCAN's do, so it probably exaggerates differences between layers. The slab's free faces can set its gap. The melt's height is fixed by an assumed volume for each oxide, which the added thickness mostly repeats.", "note": "This is one small glass. Its step scatters from glass to glass by 0.6 to 1.2 V, depending on the layer, so only the mean of many is a prediction. A state's shares are as the DFT code divides it among the atoms, and another division would give other shares.", "zero_of_the_shifts": "The blank only adds HfO₂ to HfO₂, which should shift nothing, yet its vacuum step lies 0.26 ± 0.05 V from that of the stack with no layer, for an unknown cause. So the zero of these shifts is unsure by about that much, and those from the blank were mostly more negative than the measured ones. This layer's mean shift is negative from the blank and positive from the stack with no layer, so the calculation doesn't show which way it moves a threshold.", "threshold_shift_of_all_cells_V": {"mean": -0.211, "standard_error": 0.076, "cells": 126, "mean_from_the_stack_with_no_layer": 0.06}, "r2SCAN": {"vacuum_step_hafnia_less_silica_eV": -1.814, "slab_gap_eV": 3.283, "highest_filled_state_shares": {"Si": 0.04, "O": 0.94, "Hf": 0.0, "Al": 0.0, "Ca": 0.01}, "lowest_empty_state_shares": {"Si": 0.0, "O": 0.4, "Hf": 0.6, "Al": 0.0, "Ca": 0.0}, "threshold_shift_V": 0.188, "largest_force_left_eV_per_angstrom": 0.113, "dopants": {"Al": {"effective_coordination_number": 3.87, "oxygen_bond_angstrom": 1.757, "share_of_its_oxygens_on_Si": 0.53, "share_of_its_oxygens_on_Hf": 0.47}, "Ca": {"effective_coordination_number": 3.73, "oxygen_bond_angstrom": 2.363, "share_of_its_oxygens_on_Si": 1.0, "share_of_its_oxygens_on_Hf": 0.0}}, "Si_O_Si_bridges": 39, "oxygens_on_one_Si": 18, "O_O_bonds": 0}, "structure_from_the_learned_potentials": {"cell_angstrom": [10.5, 10.5, 29.0], "elements": "Si Si O O Si O O Si O Si Si Si O O O O Si Si O O O O Si O O O O O Si O Si O O O O O Si O Si O Si O O O O O O O O O Si O Si Si Si Si O Si O O O O O Si Si O O O O O O Si O O O O O O Hf O O O O O Hf O O Hf O Hf O O Hf O O O Hf Hf O Hf Hf O O Hf O O O O Hf Hf O Hf Hf Hf O O O O Hf O O O O O O O Hf O Hf Hf O O Hf O O O O Hf Hf Hf O Hf O O O Al Al O O O O O Ca O O O Al Al O O Al Al Ca", "tags": "1001111011100101110100101010010110101001110001111110100011100001001110101122122121122222211111211212222112122221212111122211111121222121212111221111111111111111111", "positions_angstrom": [[5.194, 4.357, 15.06], [10.06, 7.42, 6.514], [2.42, 7.739, 7.652], [3.709, 8.366, 10.016], [0.17, 8.445, 11.391], [0.352, 3.371, 9.521], [6.334, 4.678, 10.972], [6.4, 3.985, 7.06], [4.281, 9.179, 12.615], [1.299, 1.68, 11.888], [0.672, 0.848, 14.77], [7.18, 6.887, 6.208], [9.618, 8.591, 7.566], [9.075, 8.232, 11.278], [2.889, 2.609, 8.577], [2.546, 5.386, 12.801], [9.59, 2.673, 10.272], [7.546, 4.774, 9.858], [6.654, 5.325, 6.118], [10.198, 1.789, 11.516], [2.307, 5.9, 5.857], [6.117, 7.909, 5.477], [6.298, 5.383, 12.461], [0.992, 3.598, 7.051], [4.026, 4.316, 10.221], [8.722, 7.001, 5.648], [7.709, 6.224, 12.486], [6.251, 1.048, 8.624], [8.091, 9.01, 7.931], [5.995, 4.291, 13.607], [3.432, 8.661, 8.503], [2.07, 0.687, 10.809], [2.123, 8.087, 16.785], [0.709, 1.144, 8.498], [6.184, 3.906, 16.249], [4.889, 4.062, 7.63], [7.81, 7.266, 11.216], [2.571, 5.163, 8.331], [4.986, 8.916, 6.102], [0.927, 7.029, 11.601], [1.489, 0.01, 9.414], [0.161, 9.19, 12.838], [0.806, 8.001, 5.61], [0.138, 6.085, 7.275], [6.625, 2.439, 6.479], [1.456, 1.244, 13.4], [6.836, 0.658, 11.247], [7.919, 6.357, 9.878], [8.644, 1.651, 9.459], [8.694, 3.942, 10.64], [5.47, 8.171, 12.654], [2.778, 10.134, 8.495], [1.269, 6.299, 13.035], [1.266, 2.675, 8.385], [3.678, 4.028, 8.697], [6.469, 0.862, 7.0], [5.17, 6.553, 12.667], [5.938, 8.981, 15.459], [2.882, 10.158, 17.833], [7.447, 4.266, 8.26], [7.717, 10.283, 6.943], [4.834, 8.659, 7.708], [3.55, 8.438, 5.416], [7.398, 0.649, 9.765], [1.484, 5.181, 7.105], [7.299, 7.582, 7.693], [2.033, 3.046, 11.693], [7.886, 9.622, 9.392], [1.289, 1.812, 15.928], [5.354, 0.035, 6.075], [6.466, 8.755, 13.904], [2.321, 7.546, 6.038], [10.208, 7.748, 15.729], [7.998, 2.51, 17.867], [3.709, 4.368, 23.533], [6.155, 7.862, 23.581], [7.949, 0.852, 19.869], [6.474, 6.111, 21.769], [7.591, 0.863, 22.049], [4.75, 5.876, 15.381], [3.754, 6.107, 21.573], [0.02, 0.904, 19.797], [2.58, 7.867, 19.957], [9.008, 9.61, 21.572], [7.592, 4.362, 22.055], [8.962, 7.863, 23.53], [3.708, 0.863, 23.524], [2.343, 7.86, 22.051], [6.15, 0.858, 23.574], [1.157, 4.451, 17.937], [5.514, 2.184, 18.523], [0.194, 2.683, 18.014], [9.356, 9.688, 19.465], [7.357, 6.034, 18.201], [8.956, 0.865, 23.525], [4.34, 8.581, 15.624], [2.982, 6.544, 15.826], [10.256, 6.11, 23.158], [10.222, 7.735, 18.813], [2.343, 4.362, 22.055], [5.008, 9.608, 23.152], [6.473, 2.613, 21.767], [1.228, 9.611, 21.771], [6.64, 4.057, 18.148], [5.637, 9.914, 18.776], [6.153, 4.358, 23.584], [2.491, 4.327, 19.884], [9.002, 2.616, 21.573], [5.005, 6.109, 23.16], [2.34, 0.862, 22.053], [3.753, 2.618, 21.574], [9.086, 6.065, 19.302], [7.594, 7.86, 22.054], [3.874, 2.789, 19.446], [1.224, 6.11, 21.764], [2.774, 2.752, 17.713], [10.397, 4.57, 19.591], [7.958, 7.904, 19.961], [9.267, 2.619, 19.483], [8.96, 4.368, 23.53], [3.756, 9.608, 21.568], [1.223, 2.611, 21.763], [2.792, 0.964, 19.888], [4.89, 7.593, 18.958], [3.848, 3.481, 15.009], [2.845, 5.746, 17.756], [1.345, 1.032, 18.225], [8.074, 9.608, 17.962], [10.255, 9.61, 23.16], [3.674, 6.118, 19.489], [0.905, 7.858, 23.58], [0.899, 0.862, 23.582], [5.005, 2.611, 23.159], [5.023, 4.562, 19.306], [0.903, 4.358, 23.581], [7.872, 4.217, 19.907], [3.712, 7.861, 23.523], [3.803, 9.448, 19.42], [10.254, 2.611, 23.157], [6.73, 8.028, 18.277], [6.396, 10.459, 16.006], [6.842, 0.75, 17.803], [6.479, 9.609, 21.761], [9.002, 6.113, 21.572], [1.899, 7.389, 14.131], [0.45, 8.314, 17.289], [3.061, 9.725, 16.077], [10.416, 5.816, 13.793], [1.439, 9.913, 15.184], [6.714, 7.882, 16.346], [3.776, 0.738, 15.665], [6.538, 8.272, 11.378], [8.224, 10.318, 13.0], [9.929, 5.48, 17.269], [0.17, 9.982, 17.753], [0.609, 9.288, 10.058], [3.064, 2.24, 15.9], [0.619, 8.59, 14.42], [1.451, 5.178, 15.875], [9.627, 0.582, 14.591], [10.368, 5.94, 15.574], [3.014, 4.37, 11.56], [4.453, 10.291, 10.823]]}, "structure_after_r2SCAN": {"cell_angstrom": [10.5, 10.5, 29.0], "elements": "Si Si O O Si O O Si O Si Si Si O O O O Si Si O O O O Si O O O O O Si O Si O O O O O Si O Si O Si O O O O O O O O O Si O Si Si Si Si O Si O O O O O Si Si O O O O O O Si O O O O O O Hf O O O O O Hf O O Hf O Hf O O Hf O O O Hf Hf O Hf Hf O O Hf O O O O Hf Hf O Hf Hf Hf O O O O Hf O O O O O O O Hf O Hf Hf O O Hf O O O O Hf Hf Hf O Hf O O O Al Al O O O O O Ca O O O Al Al O O Al Al Ca", "tags": "1001111011100101110100101010010110101001110001111110100011100001001110101122122121122222211111211212222112122221212111122211111121222121212111221111111111111111111", "positions_angstrom": [[5.708, 4.515, 15.07], [10.06, 7.42, 6.514], [2.42, 7.739, 7.652], [3.72, 8.389, 10.021], [0.372, 8.497, 11.417], [0.289, 3.374, 9.474], [6.39, 4.992, 10.917], [6.4, 3.985, 7.06], [4.592, 9.302, 12.608], [1.348, 1.834, 11.832], [1.137, 1.023, 14.768], [7.18, 6.887, 6.208], [9.618, 8.591, 7.566], [9.277, 8.32, 11.315], [2.889, 2.609, 8.577], [2.86, 5.443, 12.789], [9.569, 2.652, 10.254], [7.623, 4.847, 9.827], [6.654, 5.325, 6.118], [10.213, 1.798, 11.533], [2.307, 5.9, 5.857], [6.117, 7.909, 5.477], [6.541, 5.561, 12.46], [0.992, 3.598, 7.051], [4.123, 4.252, 10.205], [8.722, 7.001, 5.648], [7.999, 6.298, 12.434], [6.251, 1.048, 8.624], [8.091, 9.01, 7.931], [6.39, 4.419, 13.576], [3.432, 8.661, 8.503], [2.114, 0.82, 10.776], [2.71, 8.297, 16.656], [0.709, 1.144, 8.498], [6.764, 3.984, 16.17], [4.889, 4.062, 7.63], [8.06, 7.31, 11.145], [2.571, 5.163, 8.331], [4.986, 8.916, 6.102], [1.157, 7.093, 11.615], [1.533, 0.063, 9.415], [0.45, 9.302, 12.829], [0.806, 8.001, 5.61], [0.138, 6.085, 7.275], [6.625, 2.439, 6.479], [1.73, 1.498, 13.33], [6.929, 0.692, 11.248], [8.26, 6.358, 9.83], [8.696, 1.602, 9.408], [8.6, 3.851, 10.666], [5.807, 8.328, 12.625], [2.778, 10.134, 8.495], [1.607, 6.4, 13.034], [1.266, 2.675, 8.385], [3.678, 4.028, 8.697], [6.469, 0.862, 7.0], [5.472, 6.733, 12.864], [6.479, 9.193, 15.336], [3.525, 10.352, 17.727], [7.447, 4.266, 8.26], [7.717, 10.283, 6.943], [4.834, 8.659, 7.708], [3.55, 8.438, 5.416], [7.429, 0.644, 9.751], [1.484, 5.181, 7.105], [7.299, 7.582, 7.693], [1.875, 3.282, 11.535], [7.9, 9.614, 9.389], [1.841, 1.96, 15.899], [5.354, 0.035, 6.075], [6.911, 8.987, 13.75], [2.321, 7.546, 6.038], [10.746, 7.932, 15.741], [8.667, 2.72, 17.767], [4.43, 4.596, 23.446], [6.876, 8.09, 23.493], [8.625, 1.07, 19.779], [7.196, 6.338, 21.681], [8.312, 1.09, 21.961], [5.342, 6.028, 15.507], [4.475, 6.335, 21.485], [0.689, 1.104, 19.745], [3.275, 8.1, 19.875], [9.729, 9.838, 21.484], [8.313, 4.589, 21.967], [9.683, 8.09, 23.442], [4.429, 1.091, 23.436], [3.064, 8.087, 21.963], [6.871, 1.086, 23.486], [1.794, 4.671, 17.908], [6.197, 2.39, 18.466], [0.863, 2.894, 17.982], [9.994, 9.908, 19.37], [7.986, 6.255, 18.106], [9.677, 1.092, 23.438], [4.898, 8.767, 15.513], [3.533, 6.727, 15.725], [10.977, 6.338, 23.07], [10.884, 7.937, 18.756], [3.064, 4.589, 21.967], [5.729, 9.836, 23.065], [7.194, 2.84, 21.679], [1.949, 9.839, 21.683], [7.305, 4.27, 18.039], [6.314, 10.136, 18.666], [6.875, 4.585, 23.497], [3.181, 4.553, 19.804], [9.723, 2.843, 21.485], [5.726, 6.337, 23.073], [3.061, 1.09, 21.966], [4.474, 2.846, 21.487], [9.727, 6.274, 19.224], [8.316, 8.088, 21.967], [4.552, 3.012, 19.351], [1.945, 6.338, 21.676], [3.415, 2.936, 17.643], [11.07, 4.798, 19.56], [8.611, 8.137, 19.857], [9.922, 2.824, 19.4], [9.681, 4.596, 23.443], [4.477, 9.836, 21.481], [1.944, 2.839, 21.676], [3.492, 1.172, 19.803], [5.535, 7.825, 18.803], [4.312, 3.722, 15.016], [3.43, 6.005, 17.69], [2.0, 1.229, 18.183], [8.725, 9.837, 17.834], [10.976, 9.837, 23.072], [4.341, 6.352, 19.384], [1.626, 8.086, 23.493], [1.62, 1.09, 23.494], [5.726, 2.838, 23.072], [5.679, 4.79, 19.157], [1.624, 4.586, 23.493], [8.54, 4.434, 19.81], [4.433, 8.089, 23.435], [4.481, 9.677, 19.31], [10.975, 2.839, 23.07], [7.382, 8.243, 18.144], [6.963, 10.673, 15.868], [7.492, 0.967, 17.66], [7.2, 9.837, 21.673], [9.723, 6.34, 21.484], [2.306, 7.521, 14.046], [1.072, 8.52, 17.232], [3.613, 9.912, 15.949], [10.797, 5.915, 13.852], [1.967, 10.094, 15.053], [7.303, 8.121, 16.209], [4.306, 0.927, 15.5], [6.714, 8.216, 11.246], [8.598, 10.644, 13.049], [10.478, 5.637, 17.278], [0.82, 10.188, 17.693], [0.722, 9.326, 10.065], [3.602, 2.411, 15.839], [1.074, 8.767, 14.375], [1.98, 5.389, 15.859], [10.089, 0.718, 14.686], [10.869, 6.117, 15.6], [3.077, 4.416, 11.498], [4.529, 10.325, 10.78]]}, "run_times": ["melt and quench of 2 cells with the learned potential PET-MAD, 64 runs (163 atoms): 1,989 to 5,285 s each on 4 vCPUs (AMD EPYC, Intel Xeon).", "r²SCAN relaxation, 127 runs (163 atoms): 100 to 832 s each on 16 vCPUs (AMD EPYC, Intel Xeon).", "HSE06 single point, 4 runs (163 atoms): 403 to 799 s each on 16 vCPUs (AMD EPYC, Intel Xeon)."]}